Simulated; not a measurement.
{"title": "HF breaking the Ge–Si back bond of (*Ge)(*Si)(*SiH)GeF, on Si₀.₅Ge₀.₅(100)-(2×1), with one H on each dimer atom, at site 5", "sort": "cleavage of a back bond", "process": "chemical etching, by neutral molecules or atoms in a vacuum, with no ions, light or solvent", "equation": "(*Ge)(*Si)(*SiH)GeF + HF(g) → (*Ge)(*SiH)GeF₂ + *SiH", "notation": "A star marks an atom that is bound to the rest of the solid, a dot a dangling bond, and (g) one molecule or atom in the gas.", "surface": "Si₀.₅Ge₀.₅(100)-(2×1), with one H on each dimer atom. On the reacting Ge atom, F took the place of H.", "molecules": ["HF, hydrogen fluoride"], "series": [{"series": "A molecule breaks one of a surface atom's bonds (the etchant: HF; the surface: Si₀.₅Ge₀.₅(100)-(2×1), with one H on each dimer atom; the site: 5; the bond: to *Si (a back bond); the atom's end groups: F; the atom's bonds to the solid: 3)", "what_changes": "the proton's relay", "here": "none"}, {"series": "A molecule breaks one of a surface atom's bonds (the etchant: HF; the proton's relay: none; the surface: Si₀.₅Ge₀.₅(100)-(2×1), with one H on each dimer atom; the site: 5; the atom's end groups: F; the atom's bonds to the solid: 3; the kind of bond: one to the solid)", "what_changes": "the bond", "here": "to *Si (a back bond)"}, {"series": "A molecule breaks one of a surface atom's bonds (the etchant: HF; the proton's relay: none; the surface: Si₀.₅Ge₀.₅(100)-(2×1), with one H on each dimer atom; the site: 5; the bond: to *Si (a back bond); the atom's bonds to the solid: 3)", "what_changes": "the atom's end groups", "here": "F"}, {"series": "A molecule breaks one of a surface atom's bonds (the etchant: HF; the proton's relay: none; the atom's end groups: F; the atom's bonds to the solid: 3; the kind of bond: one to the solid)", "what_changes": "the surface and its site, and where an atom has unlike bonds the one that breaks", "here": "Si₀.₅Ge₀.₅(100)-(2×1), with one H on each dimer atom; site 5; (*Ge)(*Si)(*SiH)GeF; bond to *Si (a back bond)"}, {"series": "A molecule breaks one of a surface atom's bonds (the etchant: HF; the proton's relay: none; the surface: Si₀.₅Ge₀.₅(100)-(2×1), with one H on each dimer atom; the site: 5; the atom's end groups at first: F; the kind of bond: one to the solid; the earlier steps' gas: HF)", "what_changes": "the number of earlier steps on that atom, and where an atom has unlike bonds the one that breaks", "here": "0, (*Ge)(*Si)(*SiH)GeF, bond to *Si (a back bond)"}], "method": {"slab": "The slab was cut from the bulk crystal, with 7 atomic layers and an H-capped back. The lowest 2 layers and their H are held. For this record DFT relaxed all but the 32 held atoms of the slab's 80 (Ge₂₈Si₂₈H₂₃F), in a periodic cell of 11.07 by 11.07 Å at 90° (1.22 nm²) that is 25 Å high. The cell's sides and the held atoms' places were set beforehand, with our DFT code, another plane-wave PAW code.", "dft": "Plane-wave PAW DFT in VASP 6.6.1, with a cutoff of 500 eV, a 2×2 mesh of k-points shifted from Γ by 0.5 and 0.5 of a step, Gaussian smearing of 0.01 eV and a dipole correction. Each gas is one molecule in a box, at the same cutoff. The PAW datasets are VASP's F_GW_new, Ge_GW, Ge_d, H_GW and Si, whose projectors are applied in real space on slabs. Of an element's two, the one with the d shell as valence is for its atoms in the bonds that the search named, those that leave, those bound to N, O or F before the step, and a gas's. Structures were converged on r²SCAN+rVV10's own forces, to 0.03 eV/Å unless a doubt says otherwise, by our optimiser, in which a learned potential only chooses the next point. Each energy is then a single point from a fresh start, with its total moment held at a whole number. Where a closed shell on a slab had orbitals that polarise easily, or a narrow gap, a start with opposed moments was tried too, and a triplet if that won, if the gap was narrow or, in r²SCAN+rVV10, if one atom had filled and empty levels close together. A molecule with a small gap was tried at other total moments. Other methods began from r²SCAN+rVV10's moments, and on a slab kept an open shell's total. The lowest state is given, and that search can miss a lower one. The values in HSE06-D3(BJ), rev-vdW-DF2 and RPBE are such single points on r²SCAN+rVV10's structures, and not those methods' own minima or saddles. RPBE has no dispersion term, so can put a state that dispersion binds, as it does a large adsorbed molecule, far too high. Short launches in RPBE start each run, seed its spins, and print the charges of r²SCAN+rVV10's orbitals, which they then hold still. Their energies and forces, of which VASP can warn, aren't used. HSE06's exact exchange is on VASP's coarser grid (PRECFOCK = Fast), which by an estimate puts about 1% of such cases off by 0.02 to 0.05 eV, or over 10% of a small value.", "search": "Paths were searched with the potential PET-MAD (PET-MAD-S 1.6, learned from r²SCAN without spin), with D3(BJ) added. From 1 choice of reacting atoms it relaxed 95 poses with the bonds half made, tried to climb from 1 of them to saddles, and drove the bonds from 10 other starts, and found 9 paths, repeats included. 2 of the lowest paths were then tried in DFT. The record gives one that runs downhill from the gas if there is one, and otherwise the lowest, preferring those without side reactions. Each saddle has a negative curvature in DFT, and was followed down on both sides. A lower path, or another reaction altogether, may exist. Any barrier between the gas and the path's start wasn't searched for in DFT. Beside those counts, a second search from 21 new starts, with another learned potential, offered DFT one further path. The lowest product was also sought by a second search, from new starts.", "clusters": "A value “on a cluster” is the slab's in HSE06-D3(BJ), plus the named method's less HSE06-D3(BJ)'s on H16F2Ge3Si6, which is cut from each structure around the reacting atoms, with H on its 12 cut bonds. A gas is its own cluster. Those runs are PySCF's, all-electron and scalar-relativistic (X2C), with density fitting and no counterpoise correction. The functionals are in x2c-TZVPPall with added diffuse functions, and the VV10 and rVV10 terms are evaluated on densities that were converged without them. Whatever the cluster leaves out, such as most of a molecule's binding by dispersion, stays the hybrid's. As a test of the cut, the change from r²SCAN+rVV10 to HSE06-D3(BJ) in the barrier differs by 0.01 eV between cluster and slab, or 1% of that value. In six steps of deposition, ωB97M-V's values on a cluster lay a mean 0.07 eV (6%) from its values on the whole slab in our DFT code, mostly binding more, and 0.19 eV (25%) for one adsorption.", "zero_point_terms": "They are harmonic, from the vibrations of 12 atoms at and around the reacting bonds, with all the others held. DFT's are from central differences of 0.03 Å, which soften the turning of an X–H, so that a free H₂'s or HF's reads up to about 200i cm⁻¹. "}, "known_errors": ["Where 17 saddles from the same search were set against experiments, mostly for small molecules on silicon and metals, r²SCAN+rVV10's energy from the gas was off by 0.38 eV on average (70% of their mean size), and too low in 16. Against seven measured activation energies of eliminations from silanes, halodisilanes and germanes in the gas, r²SCAN+rVV10 with zero-point terms was off by 0.18 eV on average (8%), and missed our mark on the changes between like reactions (0.28 eV off, or about 100% of their mean size). On those molecules ωB97M-V (7%) and CCSD(T) (5%) met our marks. The highest step of one atom's removal didn't predict the measured activation energies of eight whole etches of Si and SiO₂, and missed our mark. Three of those, all by halogens or their atoms, had a stage for which no path to a stable product was found, and the other five were off by 0.8 eV on average (about 80%). These checks, and any counts of repeated searches, are from calculations in our DFT code, another code. The quickest 26 of 28 steps that were searched afresh in both codes had the same sort of outcome, though in one a search found only a part of the path. Their r²SCAN+rVV10 barriers and other energies differed by a mean 0.018 eV (under 2%), and by at most 0.05 eV but for two reaction energies (0.13 and 0.28 eV), whose searches probably found different products. The other 2 weren't compared.", "In a random 44 steps with a whole barrier, a harder search from another seed moved that by a mean 0.04 eV (3%), and lowered no highest saddle by over 0.05 eV, but in two it found only a barrier 0.3 or 0.5 eV (5 or 48%) higher. Of eight with a partial or stray path, it lowered one by 1.05 eV (75% of those barriers' mean). Of 11 with no barrier, it gave a saddle in one. ", "Energies are electronic ones, extrapolated to no smearing, with no zero-point, thermal or entropy terms and no spin–orbit coupling. They hold for this slab and coverage, and the slab's size wasn't varied for this case."], "doubts": ["The alloy is one random arrangement, with each layer half Ge and every dimer Si–Ge, whereas Ge gathers at a real face."], "reacting_bonds": {"mechanism_searched": "The reacting Ge atom gains F, and the Si atom from which it parts gains H.", "site_and_mechanism": "directly", "bonds_to_form": ["Ge54–F81", "Si43–H82"], "bonds_to_break": ["F81–H82", "Ge54–Si43"]}, "outcome": "One saddle was found on the path.", "values": [{"quantity": "barrier", "definition": "The energy of the saddle less that of the path's start.", "eV": {"r²SCAN+rVV10": 1.84, "HSE06-D3(BJ)": 2.0, "rev-vdW-DF2": 1.76, "RPBE": 1.79, "ωB97M-V on a cluster": 2.1}, "agreement": "The slab's 3 methods with dispersion span 0.24 eV, or 13% of r²SCAN+rVV10's value.", "zero_point_term_to_add_eV": {"r²SCAN+rVV10": -0.14}}, {"quantity": "saddle's energy from the gas", "definition": "The energy of the saddle less that of the reactants apart. It's negative where the saddle lies below the gas's level.", "eV": {"r²SCAN+rVV10": 1.26, "HSE06-D3(BJ)": 1.51, "rev-vdW-DF2": 1.24, "RPBE": 1.61, "ωB97M-V on a cluster": 1.57}, "agreement": "The slab's 3 methods with dispersion agree on the sign, and span 0.27 eV, or 21% of r²SCAN+rVV10's value. RPBE, without dispersion, has the same sign as r²SCAN+rVV10.", "zero_point_term_to_add_eV": {"r²SCAN+rVV10": -0.07}}, {"quantity": "reverse barrier", "definition": "The energy of the saddle less that of the path's end.", "eV": {"r²SCAN+rVV10": 1.42, "HSE06-D3(BJ)": 1.44, "rev-vdW-DF2": 1.33, "RPBE": 1.34, "ωB97M-V on a cluster": 1.65}, "agreement": "The slab's 3 methods with dispersion span 0.11 eV, or 8% of r²SCAN+rVV10's value.", "zero_point_term_to_add_eV": {"r²SCAN+rVV10": -0.08}}, {"quantity": "adsorption energy", "definition": "The energy of the path's start less that of the reactants apart. It's negative where the gas binds, before it reacts. Only places near the reacting sites were searched.", "eV": {"r²SCAN+rVV10": -0.57, "HSE06-D3(BJ)": -0.49, "rev-vdW-DF2": -0.52, "RPBE": -0.19, "ωB97M-V on a cluster": -0.52}, "agreement": "The slab's 3 methods with dispersion agree on the sign, and span 0.08 eV, or 14% of r²SCAN+rVV10's value. RPBE, without dispersion, has the same sign as r²SCAN+rVV10.", "zero_point_term_to_add_eV": {"r²SCAN+rVV10": 0.08}}, {"quantity": "reaction energy", "definition": "The energy of the path's end less that of the reactants apart. It's negative where the step releases energy. The product is the minimum in which this path ends, and may not be the lowest.", "eV": {"r²SCAN+rVV10": -0.15, "HSE06-D3(BJ)": 0.08, "rev-vdW-DF2": -0.09, "RPBE": 0.26, "ωB97M-V on a cluster": -0.08}, "agreement": "The slab's 3 methods with dispersion disagree on the sign, and span 0.23 eV, or 153% of r²SCAN+rVV10's value. RPBE, without dispersion, has the opposite sign to r²SCAN+rVV10.", "zero_point_term_to_add_eV": {"r²SCAN+rVV10": 0.01}}], "rate_constants": {"about": "log₁₀ of rates in s⁻¹ over one saddle at one site, by harmonic transition-state theory. Each takes its method's energies, and r²SCAN+rVV10's quantum vibrations of the atoms that the zero-point terms cover, with those under 50 cm⁻¹ raised to that. The spread is that of the methods with dispersion. It isn't the whole error, since tunnelling, other paths, anharmonic motion and the other atoms' entropy are left out. None is given where a barrier is too low for the theory, or from a molecule that the method binds by under 3kT. They haven't been checked against measurements, and aren't rates of growth or etching.", "tables": [{"of": "From the gas over the saddle. It's for a free site and an ideal gas at 1 Torr, and holds while adsorbed molecules mostly desorb again. None is given where they would mostly fill the site.", "rates": [{"celsius": 25, "log10_per_second": {"r²SCAN+rVV10": -17.1, "HSE06-D3(BJ)": -21.3, "rev-vdW-DF2": -16.6, "RPBE": -22.9, "ωB97M-V on a cluster": -22.4}, "spread_in_decades": 5.8}, {"celsius": 250, "log10_per_second": {"r²SCAN+rVV10": -8.5, "HSE06-D3(BJ)": -10.9, "rev-vdW-DF2": -8.3, "RPBE": -11.8, "ωB97M-V on a cluster": -11.5}, "spread_in_decades": 3.2}, {"celsius": 600, "log10_per_second": {"r²SCAN+rVV10": -3.8, "HSE06-D3(BJ)": -5.3, "rev-vdW-DF2": -3.7, "RPBE": -5.8, "ωB97M-V on a cluster": -5.6}, "spread_in_decades": 1.9}]}, {"of": "From the path's start over the saddle. The molecule can desorb instead, so this doesn't rank gases by how readily they react.", "rates": [{"celsius": 25, "log10_per_second": {"r²SCAN+rVV10": -16.4, "HSE06-D3(BJ)": -19.2, "rev-vdW-DF2": -15.1, "RPBE": -15.7, "ωB97M-V on a cluster": -20.8}, "spread_in_decades": 5.7}, {"celsius": 250, "log10_per_second": {"r²SCAN+rVV10": -4.1, "HSE06-D3(BJ)": -5.7, "rev-vdW-DF2": -3.3, "RPBE": null, "ωB97M-V on a cluster": -6.6}, "spread_in_decades": 3.3}, {"celsius": 600, "log10_per_second": {"r²SCAN+rVV10": 2.6, "HSE06-D3(BJ)": 1.6, "rev-vdW-DF2": 3.0, "RPBE": null, "ωB97M-V on a cluster": 1.1}, "spread_in_decades": 1.9}]}, {"of": "Backwards from the path's end over the saddle.", "rates": [{"celsius": 25, "log10_per_second": {"r²SCAN+rVV10": -9.8, "HSE06-D3(BJ)": -10.2, "rev-vdW-DF2": -8.3, "RPBE": -8.6, "ωB97M-V on a cluster": -13.8}, "spread_in_decades": 5.5}, {"celsius": 250, "log10_per_second": {"r²SCAN+rVV10": 0.0, "HSE06-D3(BJ)": -0.2, "rev-vdW-DF2": 0.9, "RPBE": 0.7, "ωB97M-V on a cluster": -2.2}, "spread_in_decades": 3.1}, {"celsius": 600, "log10_per_second": {"r²SCAN+rVV10": 5.3, "HSE06-D3(BJ)": 5.2, "rev-vdW-DF2": 5.8, "RPBE": 5.7, "ωB97M-V on a cluster": 3.9}, "spread_in_decades": 1.9}]}]}, "notes": ["A separate search over sites and conformers found no product of this equation alone that lies more than 0.05 eV below this path's."], "states": {"about": "All of these are r²SCAN+rVV10's, unless a key names another method. An atom's number is its place in the cell, and a bonded neighbour is any atom within about 1.3 times the sum of the covalent radii, which at a saddle can be a mere contact. Energies count from the surface before the step, with any arriving gas far away. An imaginary wavenumber is from DFT's curvature along a direction that the optimiser's model gave, so its size is roughly a lower limit. Stiff vibrations are the harmonic ones above 1300 cm⁻¹, of the atoms around the reacting bonds alone. A slab's gap and edges are those of the whole thin slab at its k-points, surface states and underside included, so they aren't the material's own. Those points omit Γ, so they can overstate even the slab's gap, and serve only to compare states. Where a molecule has no bound empty level, its LUMO is a state of its box. The dipole is the whole cell's, and is positive where its positive end is on top. Bader's charges are left out where their basins were doubtful, and on a slab with covalent bonds between like atoms, where their signs can mislead. Hirshfeld's are on another scale, and are usually several times smaller. ", "in_order": [{"state": "the surface before the step", "is": "a minimum", "lengths_Å": {"Ge54–Si43": 2.4}, "stiff_vibrations_per_cm": [2167, 2173], "bonded_neighbours_Å": {"Si43": "Si51 2.34, Si35 2.36, Si34 2.38, Ge54 2.40", "Ge54": "F80 1.77, Si43 2.40, Si55 2.46, Ge46 2.44"}, "hirshfeld_charges_e": {"Si43": 0.0, "Ge54": 0.18}, "gap_eV": {"r²SCAN+rVV10": 1.65, "HSE06-D3(BJ)": 2.03}, "band_edges_from_the_vacuum_eV": {"r²SCAN+rVV10": {"highest_filled": -5.38, "lowest_empty": -3.73}, "HSE06-D3(BJ)": {"highest_filled": -5.6, "lowest_empty": -3.56}}, "dipole_e_Å": -0.22}, {"state": "the arriving gas", "is": "a molecule of HF", "lengths_Å": {"F81–H82": 0.92}, "stiff_vibrations_per_cm": [4055], "bonded_neighbours_Å": {"F81": "H82 0.92", "H82": "F81 0.92"}, "hirshfeld_charges_e": {"F81": -0.22, "H82": 0.22}, "homo_lumo_gap_eV": {"r²SCAN+rVV10": 9.72, "HSE06-D3(BJ)": 10.73}}, {"state": "the path's start", "is": "a minimum", "energy_eV": -0.57, "lengths_Å": {"Ge54–F81": 3.41, "Si43–H82": 3.19, "F81–H82": 0.95, "Ge54–Si43": 2.39}, "stiff_vibrations_per_cm": [2167, 2184, 3432], "bonded_neighbours_Å": {"Si43": "Si51 2.34, Si35 2.36, Si34 2.38, Ge54 2.39", "Ge54": "F80 1.82, Si43 2.39, Si55 2.46, Ge46 2.44", "F81": "H82 0.95", "H82": "F81 0.95"}, "hirshfeld_charges_e": {"Si43": 0.0, "Ge54": 0.18, "F81": -0.2, "H82": 0.13}, "gap_eV": {"r²SCAN+rVV10": 1.63, "HSE06-D3(BJ)": 2.02}, "dipole_e_Å": -0.18}, {"state": "the saddle", "is": "a saddle", "energy_eV": 1.26, "lengths_Å": {"Ge54–F81": 2.02, "Si43–H82": 1.85, "F81–H82": 1.13, "Ge54–Si43": 2.94}, "angles_deg": {"H82–F81–Ge54": 77, "Si43–Ge54–F81": 70, "F81–H82–Si43": 166, "Ge54–Si43–H82": 45}, "imaginary_wavenumber_per_cm": 711, "stiff_vibrations_per_cm": [1330, 2163, 2179], "bonded_neighbours_Å": {"Si43": "H82 1.85, Si51 2.35, Si35 2.37, Si34 2.38, Ge54 2.94", "Ge54": "F80 1.79, F81 2.02, Ge46 2.44, Si55 2.45, Si43 2.94", "F81": "H82 1.13, Ge54 2.02", "H82": "F81 1.13, Si43 1.85"}, "hirshfeld_charges_e": {"Si43": -0.04, "Ge54": 0.28, "F81": -0.14, "H82": 0.05}, "gap_eV": {"r²SCAN+rVV10": 1.53, "HSE06-D3(BJ)": 1.93}, "dipole_e_Å": -0.29}, {"state": "the path's end", "is": "a minimum", "energy_eV": -0.15, "lengths_Å": {"Ge54–F81": 1.75, "Si43–H82": 1.49, "F81–H82": 2.37, "Ge54–Si43": 3.54}, "stiff_vibrations_per_cm": [2168, 2169, 2186], "bonded_neighbours_Å": {"Si43": "H82 1.49, Si51 2.34, Si35 2.35, Si34 2.35", "Ge54": "F81 1.75, F80 1.78, Si55 2.43, Ge46 2.50", "F81": "Ge54 1.75", "H82": "Si43 1.49"}, "hirshfeld_charges_e": {"Si43": 0.06, "Ge54": 0.34, "F81": -0.24, "H82": -0.09}, "gap_eV": {"r²SCAN+rVV10": 1.76, "HSE06-D3(BJ)": 2.16}, "dipole_e_Å": -0.38}]}, "structures": {"about": "Positions in Å of the reacting groups and the atoms that hold them, with the vacuum along +z. The minima and saddles are r²SCAN+rVV10's. The slab is periodic in its plane, so two bonded atoms may be printed a cell apart.", "the path's start": "Si34 5.55 8.30 12.65; Si35 2.76 11.07 12.36; Si43 4.11 9.80 13.82; Ge46 1.27 6.94 13.93; Si51 4.99 11.52 15.14; Ge54 2.23 8.91 15.00; Si55 0.47 10.63 15.08; F80 2.80 8.54 16.69; F81 5.27 8.16 16.35; H82 4.36 8.28 16.61", "the saddle": "Si34 5.56 8.33 12.65; Si35 2.75 11.01 12.43; Si43 4.11 9.74 13.90; Ge46 1.24 6.91 13.90; Si51 5.02 11.54 15.10; Ge54 1.76 8.77 15.38; Si55 0.37 10.77 15.11; F80 0.88 8.23 16.84; F81 3.41 8.59 16.53; H82 3.83 8.96 15.56", "the path's end": "Si34 5.61 8.31 12.57; Si35 2.75 11.03 12.37; Si43 4.21 9.79 13.74; Ge46 1.22 6.95 14.05; Si51 5.00 11.49 15.14; Ge54 1.48 8.76 15.75; Si55 0.28 10.79 15.13; F80 0.33 8.19 16.97; F81 2.87 8.93 16.80; H82 3.34 8.83 14.49"}, "run_times": ["search for the step's paths with the learned potential PET-MAD and D3(BJ) (82 atoms): 1,098 s on 16 vCPUs (AMD EPYC).", "starts for a second search with the learned potential PET-MAD and D3(BJ) (82 atoms): 277 s on 8 vCPUs (AMD EPYC).", "searches for saddles and their ends with a learned potential, and not DFT (82 atoms): 42 s on one shared H100.", "single points on a second search's paths with the learned potential PET-MAD and D3(BJ) (82 atoms): 35 s on 4 vCPUs (Intel Xeon).", "search for the lowest product with the learned potential PET-MAD and D3(BJ) (82 atoms): 115 s on 16 vCPUs (Intel Xeon).", "first guesses at the step's saddles with the learned potential PET-MAD and D3(BJ) (82 atoms): 260 s on 16 vCPUs (AMD EPYC).", "relaxations with a learned potential, and not DFT (82 atoms): 22 s on one shared H100.", "checks of the proposed structures with the learned potential PET-MAD and D3(BJ) (82 atoms): 22 s on 8 vCPUs (AMD EPYC).", "single points of a molecule or a capped cluster in HSE06-D3(BJ), ωB97M-V, r²SCAN+rVV10, in a triple-zeta basis, in PySCF, 4 runs (25 to 27 atoms): 343 to 374 s each on 16 vCPUs (AMD EPYC, Intel Xeon).", "single points of a molecule or a capped cluster in HSE06-D3(BJ), ωB97M-V, r²SCAN+rVV10, in a triple-zeta basis, in PySCF (2 atoms): 10 s on 8 vCPUs (AMD EPYC)."]}